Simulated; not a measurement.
{"title": "A matched pair for the selective deposition of HfO₂: Hf(NMe₂)₄, with aniline as the inhibitor, on W(110) and on La₂O₃", "precursor": "Hf(NMe₂)₄ [tetrakis(dimethylamido)hafnium]", "inhibitor": "aniline", "co-reactant": "H₂O [water]", "series": ["Selective deposition: Hf(NMe₂)₄ [tetrakis(dimethylamido)hafnium], after aniline, on two surfaces. The first is bare W(110), and the second is each member in turn"], "method": "Plane-wave PAW DFT, on periodic slabs. Learned potentials quenched any glass and proposed the poses and paths, and r²SCAN+rVV10 refined the lowest, so it gives the structures, bond lengths and charges. The other functionals' energies are single points on those structures, with hybrids only where the slab has a gap. A lower pose or path may exist, and only a few sorts of first reaction were searched. On a layer those were up to three sorts at what is left of the surface, and one attack on the inhibitor.", "known_errors": "Such calculations failed our test of whether they predict a measured selectivity. A kinetic rule, which we fixed beforehand, turned their energies into a call of growth on one surface, on the other, or with no selectivity. It was right for 22 of 50 published cases (44%), where always saying “no selectivity” is right for 25. Of the 25 selective cases it got 6 and had 3 backwards, and it called 9 of the other 25 selective. Where all the functionals agreed it was right for 19 of 38. On 24 further cases it got 11, as does that same guess. This tests the slabs, the energies and that rule together, and says nothing of any one energy's accuracy. The simpler comparisons of rates that are given here weren't tested themselves, and neither they nor the methods' agreement should be read as a forecast of whether or where a film grows. Each surface is one small, ideal patch, which is taken to stay as it is. A rate is that of the most reactive site that was found, however scarce, so a face with few such sites can seem as reactive as one with many. Steps, grain boundaries, dirt, later reactions, the precursor's decomposition in the gas and the growth of nuclei are left out, so a ratio of first steps' rates isn't a film's selectivity. This method's transition states missed our check against measurements: r²SCAN+rVV10 put 18 of 19, mostly of small molecules on silicon and metals, lower against the gas than experiments do, and was off by 0.38 eV on average (76% of their mean size, or 3.7 decades in a rate at 250 °C), and rev-vdW-DF2 by 0.30 eV (59%). A second check judged r²SCAN+rVV10's mean errors by pass marks that we fixed beforehand. Its measurements are mostly of small molecules, and its desorptions mostly of weakly bound ones, near 200 K. The 55 free-energy barriers to desorption from metals were 22% off, mostly too high, which passes, but is no better than guessing one value for all (rev-vdW-DF2 was 30% off, mostly too low, and misses). Without Au and Ag r²SCAN+rVV10's error is 32%, which would miss. The 31 on bare oxides and graphite were 18% off, which passes (rev-vdW-DF2 was 29% off, and misses). The 20 prefactors of desorption were 1.5 decades off, mostly too high, which only just passes, but is no better than guessing one value for all. The 16 free-energy barriers to a first reaction on metals were 26% off, mostly too low, which misses (rev-vdW-DF2 was 26% off, mostly too low, and misses). The 14 free-energy barriers to a layer's decomposition on metals were 51% off, mostly too high, which misses, and is no better than guessing one value for all (rev-vdW-DF2 was 50% off, and misses). The worst was four times too high, in a perfect layer that left its fragments no free site, and 3 more layers gave no value. The 10 chances that a precursor reacts at a collision were 4.2 decades off, too high in 8, which misses, and is no better than guessing one value for all (rev-vdW-DF2 was 4.0 decades off, too high in 8, and misses). About half of those references are our estimates from the dose that saturates a face, whereas the calculation is for its best site. The 12 chances that H₂ or CH₄ reacts at a collision with a metal were 1.6 decades off, too high in 12, which passes (rev-vdW-DF2 was 1.0 decades off, too high in 10, and passes). The 43 full layers' densities were 27% off, which misses. On metals the outcome was right for 42 of 43 molecules that react on heating, and 18 of 27 that leave whole, which misses. Another 5 of its slowest cases hadn't ended. No rate was checked for a precursor of Mo, Ru or Hf, on a native oxide, or for any precursor on a layer. The La₂O₃ slab isn't in its lowest form. The values here count from the slab as it was prepared, unless they say otherwise. We didn't test whether a state has taken a lower form.", "definitions": "Energies are electronic ones, in eV, with no zero-point term. A binding energy, a top and a reaction energy count from the surface and the molecule apart, and are negative where they lie lower. A reaction's top is its highest saddle, or what stands in for one, and its products may lie higher still. Its barrier is that top above the whole molecule's bound state, as it's given. No barrier was searched between that state and the gas or a path's start, so the desorption barrier is taken as the binding's size. A reaction's values are those of the site where its path was followed, and its product may lie lower at another. A table of the fastest reaction's rates takes each method's own fastest at each temperature. But on a layer each reaction's way in from the gas was followed too, and gives the top where it's the harder step. A layer's loss counts from the intact layer, with any co-reactant apart. It's that of one of the better-held molecules, so a weaker one may go sooner, and the last ones later. A method that has no value for it is given r²SCAN+rVV10's in the fates. Those and the uptakes are a freshly dosed layer's, before any co-reactant. A star marks what is bound to the surface, and ·H a molecule or ligand that has taken up a hydrogen.", "rates": {"about": "Rates are by transition-state theory, from each named method's energies on r²SCAN+rVV10's structures, with a value for each temperature. The spread is the range of the methods' logarithms. rev-vdW-DF2 and optB88-vdW are close kin, so their agreement shows little. Gases are ideal, with their translation, rigid rotation, symmetry number and spin. Calculated vibrations are r²SCAN+rVV10's harmonic ones, of the whole molecule and of the surface's light atoms that it engages. A small imaginary one counts as real, and any under 50 cm⁻¹ is raised to that. Estimated vibrations come from a rule of ours, which turns a gas's rigid motions into soft vibrations and is fitted to calculated ones, so their prefactors are only typical ones. On 919 calculated states, most of them outside that fit, it misses the free energy's thermal part by 12% on average (about 13-fold in a rate at 280 °C), and by far more with bulky ligands, so it's shifted to match a like calculated state where there is one. For a bulky precursor that is bonded or reacting on an insulator's layer, that shift instead comes from fits of ours to how tightly its structure is held, made on about 4,000 calculated states. With each face left out in turn, they miss those states' thermal part by 5% on average (about threefold in a rate at 250 °C). They're less sure in the most crowded states, and at a top that is no saddle. On a conductor's layer the same fits are used, and are less sure, since they were made on insulators. They're corrected there by half of their mean miss on the clean face, for that precursor or else for others. Every site is taken to cover 0.2 nm², to match the calculated one, to ignore its neighbours and to trap each molecule that strikes it while it's empty. Desorption follows from that by detailed balance. “At once” marks a constant over kT/h, about 10¹³ s⁻¹, where this theory fails and no spread is given. A reaction's rate is how fast an unreacted site is converted for good, if that were its only reaction. A product can fall back until its by-product leaves, or until a further step uses it up, which is assumed to take a second. Only the time that a site spends unreacted is counted, so a rate can exceed that step's. A layer's group that leaves as a molecule counts as lost only once it's in the gas. An H atom that splits off an arriving molecule on a metal is assumed not to return. The rate includes the wait for a molecule, so it can't exceed the collisions, and methods that all reach that limit may still differ on the barrier. Tunnelling, other conformers and a weakly bound molecule's free gliding are left out, so the spread isn't the whole error. These are single steps on an ideal face, and not rates of growth.", "celsius": [150, 250, 350], "pressures_Pa": {"precursor": 10, "inhibitor": 100, "co-reactant": 100}}, "surfaces": {"W(110)": {"is": "bare W(110)", "work_function_eV": {"r²SCAN+rVV10": 4.99}}, "La₂O₃": {"is": "hydroxylated hexagonal La₂O₃(0001), with 10.0 OH per nm²", "note": "The ending has many forms. This is the lowest that a search found in this cell, and an adsorbate may bring about a lower one.", "slab's_band_edges_from_the_vacuum_eV": {"r²SCAN+rVV10": {"highest_filled": -4.61, "lowest_empty": -0.85}, "HSE06-D3(BJ)": {"highest_filled": -5.22, "lowest_empty": -0.83}}}}, "precursor_on_the_clean_surfaces": {"W(110)": {"cell": "1.13 nm², 64 atoms before the gas, 3×3 k-points and 510 eV", "whole_molecule": {"held_by": "3 bonds between its Hf and the face's W and 3 bonds between its N and the face's W", "shortest_distances_Å": {"its Hf to the face's W": 2.97, "its N to the face's W": 2.3}, "its_most_stretched_bond": "Hf–N, by 7%", "bader_charge_of_the_bound_molecule_e": -0.37, "binding_energy_eV": {"r²SCAN+rVV10": -4.02, "rev-vdW-DF2": -3.41, "optB88-vdW": -3.36, "spread": "0.66 eV (16%)"}, "vibrations": "calculated", "desorption": {"log10_prefactor_per_second_at_250_C": 23.8, "log10_rate_constant_per_second": {"r²SCAN+rVV10": [-23.7, -8.5], "rev-vdW-DF2": [-16.6, -8.8, -3.6], "optB88-vdW": [-15.9, -8.3, -3.2]}}}, "fastest_reaction_by_r²SCAN+rVV10_at_250_C": {"equation": "Hf(NMe₂)₄ → C₈H₂₃HfN₄* + H*, by C–H scission", "sort": "scission of one of its C–H bonds", "lengths_at_its_top_Å": {"C–H, parting": 1.48}, "bader_charge_of_the_gas's_atoms_at_its_end_e": -1.24, "reaction_energy_eV": {"r²SCAN+rVV10": -4.89, "rev-vdW-DF2": -4.13, "optB88-vdW": -3.96, "spread": "0.93 eV (19%)"}, "vibrations": "calculated", "log10_prefactor_per_second_at_250_C": 13.2}, "other_reactions": [{"equation": "Hf(NMe₂)₄ → Hf(NMe₂)₃* + NMe₂*", "doubts": ["Some of these results are doubtful; see the notes after them."], "r²SCAN+rVV10": {"reaction_energy_eV": -4.24}, "notes_on_the_results": {"doubts": ["At 250 °C its product mostly falls back.", "One of its bonds parts where no saddle was located, so its saddle is that of another stage."]}}]}, "La₂O₃": {"cell": "1.20 nm², 108 atoms before the gas, 1×1 k-points and 540 eV", "doubts": ["Some of these results are doubtful; see the notes after them."], "whole_molecule": {"held_by": "2 bonds between its Hf and the face's O, 2 bonds between its N and the face's La and 1 hydrogen bond between its N and the face's H", "shortest_distances_Å": {"its Hf to the face's O": 2.21, "its N to the face's La": 2.83, "its N to the face's H": 1.92}, "its_most_stretched_bond": "Hf–N, by 11%", "bader_charge_of_the_bound_molecule_e": -0.08, "binding_energy_eV": {"r²SCAN+rVV10": -2.03, "rev-vdW-DF2": -1.44, "optB88-vdW": -1.82, "HSE06-D3(BJ)": -2.25, "ωB97M-V": -2.15, "spread": "0.81 eV (40%)"}, "vibrations": "calculated"}, "fastest_reaction_by_r²SCAN+rVV10_at_250_C": {"equation": "O–H* + Hf(NMe₂)₄ → O–Hf(NMe₂)₃* + HNMe₂", "sort": "exchange of its NMe₂ with the face's O–H", "lengths_at_its_top_Å": {"O–H, parting": 1.14, "H–N, forming": 1.38, "Hf–O, forming": 2.18}, "vibrations": "calculated", "log10_prefactor_per_second_at_250_C": 12.9, "notes_on_the_results": {"doubts": ["A path with a saddle 0.21 eV lower was passed over, for its poorer product or its other stages."]}}, "other_reactions": [{"equation": "Hf(NMe₂)₄ → Hf(NMe₂)₃* + NMe₂*", "doubts": ["Some of these results are doubtful; see the notes after them."], "r²SCAN+rVV10": {"reaction_energy_eV": -1.78}, "notes_on_the_results": {"doubts": ["At 250 °C its product mostly falls back.", "Another proposed path, which might be lower, came to nothing in DFT.", "A path with a saddle 0.29 eV lower was passed over, for its poorer product or its other stages.", "Its reaction energy is that of a lower form of the product, to which no way was calculated."]}}], "notes_on_the_results": {"doubts": ["The face has rearranged under the bound molecule, in that 1 of its La–O bonds parted. The binding includes that, and no barrier to it was searched for."]}}}, "inhibitor_on_the_clean_surfaces": {"W(110)": {"cell": "1.13 nm², 64 atoms before the gas, 3×3 k-points and 510 eV", "whole_molecule": {"held_by": "10 bonds between its C and the face's W and 1 bond between its N and the face's W", "shortest_distances_Å": {"its C to the face's W": 2.19, "its N to the face's W": 2.28}, "its_most_stretched_bond": "C–C, by 6%", "bader_charge_of_the_bound_molecule_e": -1.12, "binding_energy_eV": {"r²SCAN+rVV10": -3.68, "rev-vdW-DF2": -3.2, "optB88-vdW": -2.91, "spread": "0.77 eV (21%)"}, "vibrations": "calculated", "desorption": {"log10_prefactor_per_second_at_250_C": 19.5, "log10_rate_constant_per_second": {"r²SCAN+rVV10": [-24.6, -16.1, -10.4], "rev-vdW-DF2": [-18.8, -11.5, -6.5], "optB88-vdW": [-15.3, -8.7, -4.2], "spread": [9.3, 7.4, 6.2]}}}, "fastest_reaction_by_r²SCAN+rVV10_at_250_C": {"equation": "aniline → NHPh* + H*, by N–H scission", "doubts": ["Some of these results are doubtful; see the notes after them."], "sort": "scission of its N–H bond", "lengths_at_its_top_Å": {"N–H, parting": 1.38}, "bader_charge_of_the_gas's_atoms_at_its_end_e": -1.82, "barrier_eV": {"r²SCAN+rVV10": 0.92, "rev-vdW-DF2": 0.89, "optB88-vdW": 0.91, "spread": "0.03 eV (3%)"}, "top_eV": {"r²SCAN+rVV10": -2.77, "rev-vdW-DF2": -2.31, "optB88-vdW": -2.0, "spread": "0.77 eV (28%)"}, "reaction_energy_eV": {"r²SCAN+rVV10": -3.94, "rev-vdW-DF2": -3.4, "optB88-vdW": -3.14, "spread": "0.80 eV (20%)"}, "vibrations": "calculated", "log10_prefactor_per_second_at_250_C": 13.5, "notes_on_the_results": {"doubts": ["By r²SCAN+rVV10 at 250 °C its H could return within a second, so its rate holds only if that H is carried off.", "Its reaction energy is that of a lower form of the product, to which no way was calculated."]}}, "log10_rate_of_the_fastest_reaction_per_site_per_second": {"r²SCAN+rVV10": [4.4, 5.3, 5.3], "rev-vdW-DF2": [4.8, 5.3, 5.3], "optB88-vdW": [4.5, 5.3, 5.3], "spread": [0.4, 0.0, 0.0]}, "other_reactions": [{"equation": "aniline → C₆H₆N* + H*, by C–H scission", "r²SCAN+rVV10": {"top_eV": -2.75, "reaction_energy_eV": -3.82}}]}, "La₂O₃": {"cell": "1.20 nm², 108 atoms before the gas, 1×1 k-points and 540 eV", "doubts": ["Some of these results are doubtful; see the notes after them."], "whole_molecule": {"held_by": "1 bond between its N and the face's La and 1 hydrogen bond between its H and the face's O", "shortest_distances_Å": {"its N to the face's La": 2.86, "its H to the face's O": 1.85}, "bader_charge_of_the_bound_molecule_e": -0.01, "binding_energy_eV": {"r²SCAN+rVV10": -1.12, "rev-vdW-DF2": -0.91, "optB88-vdW": -1.11, "HSE06-D3(BJ)": -1.3, "ωB97M-V": -1.14, "spread": "0.39 eV (35%)"}, "vibrations": "calculated", "desorption": {"log10_prefactor_per_second_at_250_C": 17.8, "log10_rate_constant_per_second": {"r²SCAN+rVV10": [5.6, 7.9, 9.5], "rev-vdW-DF2": [8.1, 10.0, 11.2], "optB88-vdW": [5.7, 8.0, 9.6], "HSE06-D3(BJ)": [3.5, 6.2, 8.1], "ωB97M-V": [5.3, 7.7, 9.3], "spread": [4.6, 3.8, 3.1]}}}, "fastest_reaction_by_r²SCAN+rVV10_at_250_C": {"equation": "OH* + aniline → NHPh* + H₂O", "sort": "condensation of its N–H with the face's O–H group", "lengths_at_its_top_Å": {"N–H, parting": 1.42, "H–O, forming": 1.12, "La–N, forming": 2.87}, "barrier_eV": {"r²SCAN+rVV10": 0.36, "rev-vdW-DF2": 0.34, "optB88-vdW": 0.4, "HSE06-D3(BJ)": 0.36, "ωB97M-V": 0.52, "spread": "0.18 eV (50%)"}, "top_eV": {"r²SCAN+rVV10": -0.76, "rev-vdW-DF2": -0.57, "optB88-vdW": -0.71, "HSE06-D3(BJ)": -0.94, "ωB97M-V": -0.62, "spread": "0.37 eV (49%)"}, "desorption_barrier_of_the_by_product_eV": {"r²SCAN+rVV10": 1.38, "rev-vdW-DF2": 1.27, "optB88-vdW": 1.32, "HSE06-D3(BJ)": 1.35, "ωB97M-V": 1.28, "spread": "0.11 eV (8%)"}, "vibrations": "calculated", "log10_prefactor_per_second_at_250_C": 12.6}, "log10_rate_of_the_fastest_reaction_per_site_per_second": {"r²SCAN+rVV10": [-3.0, -0.7], "rev-vdW-DF2": [-3.8, -2.3, -1.3], "optB88-vdW": [-2.9, -1.4, -0.6], "HSE06-D3(BJ)": [-2.1, 0.6, 1.1], "ωB97M-V": [-3.5, -1.8, -0.9]}, "other_reactions": [{"equation": "aniline → NHPh* + H*, by N–H scission", "doubts": ["Some of these results are doubtful; see the notes after them."], "r²SCAN+rVV10": {"top_eV": -0.76, "reaction_energy_eV": -0.76}, "notes_on_the_results": {"doubts": ["At 250 °C its product mostly falls back.", "Its product is only a shoulder just past the saddle, and no settled form of it was found."]}}], "notes_on_the_results": {"doubts": ["The face has rearranged under the bound molecule, in that 2 of its La–O bonds parted. The binding includes that, and no barrier to it was searched for."]}}}, "inhibitor_layers": {"W(110)": {"form": "a layer of C₆H₆N from aniline, held by N–W and C–W bonds (aniline → C₆H₆N* + ½ H₂)", "molecules_in_the_cell": 4, "molecules_per_nm2": 2.7, "height_Å": 3.5, "bonds_to_the_face": {"N–W": {"for_each_molecule": 2.0, "mean_Å": 2.21}, "C–W": {"for_each_molecule": 6.0, "mean_Å": 2.4}}, "share_of_the_face_hidden_from_above": 0.9, "widest_opening_from_above_Å": 1.9, "widest_opening_with_one_missing_Å": 4.2, "energy_of_adding_the_first_eV": {"r²SCAN+rVV10": -3.16, "rev-vdW-DF2": -2.84, "optB88-vdW": -2.62, "spread": "0.54 eV (17%)"}, "loss_by_H₂O": {"equation": "C₆H₆N* + H₂O → aniline + OH*", "doubts": ["Some of these results are doubtful; see the notes after them."], "note": "In r²SCAN+rVV10 its top is crossed far faster than this, and the rate is set by the escape of what leaves.", "vibrations": "calculated", "notes_on_the_results": {"doubts": ["The layer is crowded, in that its weakest molecule gains 1.6 eV less than a lone one in r²SCAN+rVV10. Any one molecule's loss can relieve that, so a fast loss may only thin the layer."]}}}, "La₂O₃": {"form": "a layer of C₆H₆N from aniline, held by N–La bonds, in place of some of the face's OH (aniline + OH* → C₆H₆N* + H₂O)", "doubts": ["Some of these results are doubtful; see the notes after them."], "molecules_in_the_cell": 4, "molecules_per_nm2": 3.3, "height_Å": 4.2, "bonds_to_the_face": {"N–La": {"for_each_molecule": 2.0, "mean_Å": 2.72}, "C–La": {"for_each_molecule": 0.2, "mean_Å": 3.1}}, "hydrogen_bonds": {"its N–H to the face's O": {"for_each_molecule": 0.2, "mean_Å": 2.06}}, "share_of_the_face_hidden_from_above": 0.91, "widest_opening_from_above_Å": 1.4, "widest_opening_with_one_missing_Å": 2.7, "face's_protons_left_in_the_cell": {"O–H": 8}, "energy_of_adding_the_first_eV": {"r²SCAN+rVV10": 0.17, "rev-vdW-DF2": 0.25, "optB88-vdW": 0.14, "HSE06-D3(BJ)": -0.07, "ωB97M-V": 0.16, "spread": "0.32 eV (188%)"}, "loss_by_heat": {"equation": "C₆H₆N* + H* → aniline", "doubts": ["Some of these results are doubtful; see the notes after them."], "top_eV": {"r²SCAN+rVV10": 0.76, "rev-vdW-DF2": 0.69, "optB88-vdW": 0.71, "HSE06-D3(BJ)": 0.87, "ωB97M-V": 0.91, "spread": "0.22 eV (29%)"}, "reaction_energy_with_the_by_product_in_the_gas_eV": {"r²SCAN+rVV10": 1.44, "rev-vdW-DF2": 1.2, "optB88-vdW": 1.45, "ωB97M-V": 1.7}, "vibrations": "calculated", "log10_rate_per_molecule_per_second": {"r²SCAN+rVV10": [1.8, 5.0, 7.0], "rev-vdW-DF2": [4.7, 7.1, 8.4], "optB88-vdW": [1.7, 4.9, 7.0], "HSE06-D3(BJ)": [0.0, 3.5, 5.8], "ωB97M-V": [-1.3, 2.5, 5.0], "spread": [6.0, 4.6, 3.4]}, "notes_on_the_results": {"doubts": ["Bonds other than its own changed too, and the energies include that.", "The layer is crowded, in that its weakest molecule gains 0.5 eV less than a lone one in r²SCAN+rVV10. Any one molecule's loss can relieve that, so a fast loss may only thin the layer."]}}, "notes_on_the_results": {"doubts": ["At 200 °C, with the inhibitor at 100 Pa and what it gives off at 0.1 Pa, this layer's free energy is about 0.8 eV a cell above that of the clean face, by r²SCAN+rVV10 and a lone molecule's thermal terms. So it would fill only with more of the inhibitor, or less of that gas.", "Its first molecule's energy is +0.17 eV in r²SCAN+rVV10, where the separate calculation of its reactions on the clean face gave +0.62, at another site or in another pose or cell."]}}}, "precursor_on_a_full_layer": {"W(110)": {"cell": "1.48 nm², with 136 atoms in the slab and its layer, 2×2 k-points and a cutoff of 510 eV", "whole_molecule": {"held_by": "no bond or hydrogen bond, going by distances", "shortest_distances_Å": {"its H to an inhibitor's H": 2.1}, "height_of_its_Hf_above_the_undisturbed_layer's_highest_heavy_atom_Å": 1.7, "bader_charge_of_the_bound_molecule_e": -0.01, "binding_energy_eV": {"r²SCAN+rVV10": -0.97, "rev-vdW-DF2": -0.82, "optB88-vdW": -1.12, "spread": "0.30 eV (31%)"}, "vibrations": "estimated", "desorption": {"log10_prefactor_per_second_at_250_C": 19.1, "log10_rate_constant_per_second": {"r²SCAN+rVV10": [8.8, 10.8, 12.1], "rev-vdW-DF2": [10.6, 12.3, "at once"], "optB88-vdW": [7.1, 9.4, 11.0], "spread": [3.5, 2.9, null]}}}, "fastest_reaction_by_r²SCAN+rVV10_at_250_C": {"equation": "Hf(NMe₂)₄ → C₈H₂₃HfN₄* + H*, by C–H scission", "doubts": ["Some of these results are doubtful; see the notes after them."], "sort": "scission of one of its C–H bonds", "lengths_at_its_top_Å": {"C–H, parting": 1.63}, "reaction_energy_eV": {"r²SCAN+rVV10": -0.86, "rev-vdW-DF2": -0.47, "optB88-vdW": -0.64, "spread": "0.39 eV (45%)"}, "vibrations": "estimated", "log10_prefactor_per_second_at_250_C": 11.6, "notes_on_the_results": {"doubts": ["By r²SCAN+rVV10 at 250 °C its H could return within a second, so its rate holds only if that H is carried off.", "Its saddle wasn't followed down to the reactants and the products.", "The search moved inhibitors by up to 1.9 Å across the face, and the energies include that. No barrier to those moves was calculated, so the layer may block more than this shows."]}}, "other_reactions": [{"equation": "Hf(NMe₂)₄ → Hf(NMe₂)₃* + NMe₂*", "doubts": ["Some of these results are doubtful; see the notes after them."], "r²SCAN+rVV10": {"reaction_energy_eV": -0.54}, "notes_on_the_results": {"doubts": ["At 250 °C its product mostly falls back.", "The search moved inhibitors by up to 2.3 Å across the face, and the energies include that. No barrier to those moves was calculated, so the layer may block more than this shows."]}}, {"equation": "[C₆H₅N]H* + Hf(NMe₂)₄ → [C₆H₅N]Hf(NMe₂)₃* + HNMe₂, where the inhibitor's group is in square brackets"}]}, "La₂O₃": {"note": "These take the layer as given, though r²SCAN+rVV10 doesn't show it to stay at 150 or 250 or 350 °C.", "cell": "1.20 nm², with 152 atoms in the slab and its layer, 1×1 k-points and a cutoff of 540 eV", "not_searched": ["The clean face's reaction Hf(NMe₂)₄ → Hf(NMe₂)₃* + NMe₂* wasn't searched here."], "whole_molecule": {"held_by": "no bond or hydrogen bond, going by distances", "shortest_distances_Å": {"its Hf to an inhibitor's H": 3.1}, "height_of_its_Hf_above_the_undisturbed_layer's_highest_heavy_atom_Å": 2.2, "bader_charge_of_the_bound_molecule_e": 0.01, "binding_energy_eV": {"rev-vdW-DF2": -0.66, "optB88-vdW": -1.02, "HSE06-D3(BJ)": -0.85}, "vibrations": "estimated", "desorption": {"log10_prefactor_per_second_at_250_C": 19.1, "log10_rate_constant_per_second": {"r²SCAN+rVV10": [11.1, 12.6, "at once"], "rev-vdW-DF2": [12.5, "at once", "at once"], "optB88-vdW": [8.3, 10.4, 11.7], "HSE06-D3(BJ)": [10.3, 12.0, 13.1], "spread": [4.2, null, null]}}}, "fastest_reaction_by_r²SCAN+rVV10_at_250_C": {"equation": "[C₆H₅N]H* + Hf(NMe₂)₄ → [C₆H₅N]Hf(NMe₂)₃* + HNMe₂, where the inhibitor's group is in square brackets", "doubts": ["Its way in between the inhibitors wasn't followed all the way from the gas, and may have a higher point.", "Some of these results are doubtful; see the notes after them."], "sort": "an attack at the inhibitor's own N–H", "lengths_at_its_top_Å": {"N–H, parting": 1.38, "H–N, forming": 1.27, "Hf–N, forming": 3.9}, "desorption_barrier_of_the_by_product_eV": "The products lie under 0.1 eV higher apart than where the path ended, which may be a strained state.", "vibrations": "calculated and estimated", "log10_prefactor_per_second_at_250_C": 10.5, "notes_on_the_results": {"doubts": ["Other bonds changed too, or an inhibitor was pushed up, and the energies include that."]}}, "other_reactions": [{"equation": "O–H* + Hf(NMe₂)₄ → O–Hf(NMe₂)₃* + HNMe₂", "doubts": ["Some of these results are doubtful; see the notes after them."], "notes_on_the_results": {"doubts": ["Its saddle wasn't followed down to the reactants and the products.", "Its product has a HfC₆H₁₈N₃O with no bond to the face or the layer. Whether that would stay wasn't calculated.", "The search drew one of the face's own O atoms 4.5 Å up in the products, and the energies include that. No barrier to that was calculated.", "Other bonds changed too, or an inhibitor was pushed up, and the energies include that."]}}]}}, "precursor_on_a_layer_with_one_molecule_missing": {"W(110)": {"cell": "1.48 nm², with 123 atoms in the slab and its layer, 2×2 k-points and a cutoff of 510 eV", "whole_molecule": {"held_by": "hydrogen bonding of its N to an inhibitor's H", "shortest_distances_Å": {"its N to an inhibitor's H": 2.35}, "height_of_its_Hf_above_the_undisturbed_layer's_highest_heavy_atom_Å": 2.6, "bader_charge_of_the_bound_molecule_e": -0.05, "binding_energy_eV": {"r²SCAN+rVV10": -1.08, "rev-vdW-DF2": -0.88, "optB88-vdW": -1.17, "spread": "0.29 eV (27%)"}, "vibrations": "estimated", "desorption": {"log10_prefactor_per_second_at_250_C": 19.1, "log10_rate_constant_per_second": {"r²SCAN+rVV10": [7.6, 9.8, 11.3], "rev-vdW-DF2": [10.0, 11.7, 12.9], "optB88-vdW": [6.4, 8.9, 10.5], "spread": [3.6, 2.8, 2.4]}}}, "fastest_reaction_by_r²SCAN+rVV10_at_250_C": {"equation": "[C₆H₅N]H* + Hf(NMe₂)₄ → [C₆H₅N]Hf(NMe₂)₃* + HNMe₂, where the inhibitor's group is in square brackets", "sort": "an attack at the inhibitor's own N–H", "lengths_at_its_top_Å": {"N–H, parting": 1.43, "H–N, forming": 1.23, "Hf–N, forming": 3.92}, "barrier_eV": {"r²SCAN+rVV10": 0.61, "rev-vdW-DF2": 0.56, "optB88-vdW": 0.63, "spread": "0.07 eV (11%)"}, "top_eV": {"r²SCAN+rVV10": -0.47, "rev-vdW-DF2": -0.31, "optB88-vdW": -0.54, "spread": "0.23 eV (49%)"}, "reaction_energy_with_the_by_product_in_the_gas_eV": {"r²SCAN+rVV10": -1.25, "rev-vdW-DF2": -0.98, "optB88-vdW": -1.15, "spread": "0.27 eV (22%)"}, "desorption_barrier_of_the_by_product_eV": "The products lie under 0.1 eV higher apart than where the path ended, which may be a strained state.", "vibrations": "estimated", "log10_prefactor_per_second_at_250_C": 11.6}, "log10_rate_of_the_fastest_reaction_per_site_per_second": {"r²SCAN+rVV10": [2.6, 1.4, 0.6], "rev-vdW-DF2": [0.8, -0.1, -0.6], "optB88-vdW": [3.4, 2.1, 1.2], "spread": [2.6, 2.2, 1.8]}, "other_reactions": [{"equation": "Hf(NMe₂)₄ → C₈H₂₃HfN₄* + H*, by C–H scission", "r²SCAN+rVV10": {"top_eV": -0.4, "reaction_energy_eV": -1.73}}]}, "La₂O₃": {"note": "These take the layer as given, though r²SCAN+rVV10 doesn't show it to stay at 150 or 250 or 350 °C.", "cell": "1.20 nm², with 141 atoms in the slab and its layer, 1×1 k-points and a cutoff of 540 eV", "not_searched": ["The clean face's reaction Hf(NMe₂)₄ → Hf(NMe₂)₃* + NMe₂* wasn't searched here."], "whole_molecule": {"held_by": "no bond or hydrogen bond, going by distances", "shortest_distances_Å": {"its H to the face's H": 2.08}, "height_of_its_Hf_above_the_undisturbed_layer's_highest_heavy_atom_Å": 1.8, "bader_charge_of_the_bound_molecule_e": 0.0, "binding_energy_eV": {"r²SCAN+rVV10": -0.92, "optB88-vdW": -1.15, "HSE06-D3(BJ)": -1.03, "ωB97M-V": -1.05}, "vibrations": "estimated", "desorption": {"log10_prefactor_per_second_at_250_C": 19.1, "log10_rate_constant_per_second": {"r²SCAN+rVV10": [9.4, 11.3, 12.5], "rev-vdW-DF2": [11.1, 12.6, "at once"], "optB88-vdW": [6.7, 9.1, 10.7], "HSE06-D3(BJ)": [8.2, 10.3, 11.7], "ωB97M-V": [7.9, 10.1, 11.5], "spread": [4.4, 3.5, null]}}}, "fastest_reaction_by_r²SCAN+rVV10_at_250_C": {"equation": "[C₆H₅N]H* + Hf(NMe₂)₄ → [C₆H₅N]Hf(NMe₂)₃* + HNMe₂, where the inhibitor's group is in square brackets", "doubts": ["Some of these results are doubtful; see the notes after them."], "sort": "an attack at the inhibitor's own N–H", "lengths_at_its_top_Å": {"N–H, parting": 1.3, "H–N, forming": 1.33, "Hf–N, forming": 2.17}, "barrier_eV": {"r²SCAN+rVV10": 1.2, "rev-vdW-DF2": 1.27, "optB88-vdW": 1.28, "HSE06-D3(BJ)": 1.35, "ωB97M-V": 1.39, "spread": "0.19 eV (16%)"}, "top_eV": {"r²SCAN+rVV10": 0.28, "rev-vdW-DF2": 0.49, "optB88-vdW": 0.12, "HSE06-D3(BJ)": 0.32, "ωB97M-V": 0.34, "spread": "0.37 eV (132%)"}, "reaction_energy_with_the_by_product_in_the_gas_eV": {"r²SCAN+rVV10": -0.11, "rev-vdW-DF2": 0.05, "optB88-vdW": -0.23, "HSE06-D3(BJ)": -0.19, "ωB97M-V": -0.17, "spread": "0.28 eV (255%)"}, "desorption_barrier_of_the_by_product_eV": "The products lie under 0.1 eV higher apart than where the path ended, which may be a strained state.", "vibrations": "calculated and estimated", "log10_prefactor_per_second_at_250_C": 10.7, "notes_on_the_results": {"doubts": ["Other bonds changed too, or an inhibitor was pushed up, and the energies include that."]}}, "log10_rate_of_the_fastest_reaction_per_site_per_second": {"r²SCAN+rVV10": [-7.5, -7.0, -6.6], "rev-vdW-DF2": [-10.0, -9.0, -8.3], "optB88-vdW": [-5.7, -5.5, -5.3], "HSE06-D3(BJ)": [-6.8, -6.7, -6.6], "ωB97M-V": [-6.8, -6.6, -6.5], "spread": [4.3, 3.5, 3.0]}, "other_reactions": [{"equation": "O–H* + Hf(NMe₂)₄ → O–Hf(NMe₂)₃* + HNMe₂", "doubts": ["Some of these results are doubtful; see the notes after them."], "r²SCAN+rVV10": {"top_eV": 0.15, "reaction_energy_with_the_by_product_in_the_gas_eV": -0.94}, "notes_on_the_results": {"doubts": ["Other bonds changed too, or an inhibitor was pushed up, and the energies include that."]}}]}}, "comparison": {"about": "These are calculated steps on ideal slabs, and no forecast of whether or where a film grows, even where the methods agree. A rule that we built on such steps called 22 of 50 published cases of selective deposition rightly (44%), where always saying “no selectivity” gets 25. What follows comes from the same states as the rates above. The precursor's uptake is how often an empty site gains it for at least a second. Where the bound molecule stays that long, every collision is assumed to count, less any that a calculated saddle before that state turns back. Otherwise it's the collisions times the chance of its likeliest reaction that leaves its central atom there. It has a range where a product can fall back or carry that atom off, or where the whole molecule, if it ignored its neighbours, would fill most sites but leaves within a second, as the further step that uses that state up takes a second or no time. Where r²SCAN+rVV10 has a by-product leave within that second, its calculated exit is the further step, and gives no range. By our own criterion the inhibitor stays where a lone molecule takes the layer's form within 100 s at 100 Pa, and then can't return to the gas within a second. A form that loses an H to a metal, or an acidic one to a bare metallic nitride's N or a metal's adsorbed O (whose hop to the metal is assumed), stays instead unless it's over 0.2 eV uphill in free energy, with that H adsorbed or gone as H₂ at 0.1 Pa, and always where we lack the H's energy. The layer is then taken to be complete, unless heat removes one of its molecules, or takes one over the top of a scission on a metal (other than a β hydrogen's), within a second, which may only thin it, and the precursor then has no rate. Nor has it where a form that wouldn't last crosses such a top, or loses one of two fragments other than H, sooner than it returns to the gas. Otherwise, where no form stays the surface is taken to be clean, though a few molecules may still break there, and where only another form does, whose layer wasn't calculated, the precursor has no rate. A layer is full by our own cut-off on what a further molecule gains, and a missing molecule's site is as it was before the inhibitor came. Further bonds, cross-links and reactions of a molecule's leftover ligands are left out, and only a few sorts of loss were searched. A form that has given off a by-product is assumed not to return, though on a hydroxylated oxide it might, by taking a neighbouring OH's proton.", "the_inhibitor's_fate": {"W(110)": {"note": "These leave out its decomposition, which has no calculated rate.", "r²SCAN+rVV10": ["stays unless it decomposes", "stays unless it decomposes", "stays unless it decomposes"], "rev-vdW-DF2": ["stays unless it decomposes", "stays unless it decomposes", "stays unless it decomposes"], "optB88-vdW": ["stays unless it decomposes", "stays unless it decomposes", "stays unless it decomposes"]}, "La₂O₃": {"r²SCAN+rVV10": ["has no known fate (its layer's energies and a lone molecule's disagree)", "thins or decomposes", "thins or decomposes"], "rev-vdW-DF2": ["has no known fate (its layer's energies and a lone molecule's disagree)", "has no known fate (its layer's energies and a lone molecule's disagree)", "thins or decomposes"], "optB88-vdW": ["has no known fate (its layer's energies and a lone molecule's disagree)", "thins or decomposes", "thins or decomposes"], "HSE06-D3(BJ)": ["has no known fate (its layer's energies and a lone molecule's disagree)", "thins or decomposes", "thins or decomposes"], "ωB97M-V": ["has no known fate (its layer's energies and a lone molecule's disagree)", "thins or decomposes", "thins or decomposes"]}}, "log10_of_the_precursor's_uptake_on_W(110)_over_that_on_La₂O₃": {"without the inhibitor": {"r²SCAN+rVV10": [0.0, 0.0, 0.0], "rev-vdW-DF2": [0.0, 0.1, 1.4], "optB88-vdW": [0.0, 0.0, 0.0], "spread": [0.0, 0.1, 1.4]}}, "at_250_C": {"the inhibitor": "By r²SCAN+rVV10, on W(110) the inhibitor stays unless it decomposes, and on La₂O₃ it thins or decomposes. On W(110) no rate is given for the layer's loss by heat. On La₂O₃ heat removes a better-held molecule of the layer in very roughly 10^-5 s (C₆H₆N* + H* → aniline, +1.4 eV). What that leaves can differ from the calculated gap. By rev-vdW-DF2, on La₂O₃ it has no known fate (its layer's energies and a lone molecule's disagree).", "without the inhibitor": "By r²SCAN+rVV10, on W(110) the precursor binds by 4.0 eV and stays, and is assumed to be taken up at every collision, which is an upper limit, as any barrier on its way in is left out. On La₂O₃ the precursor is taken up by reacting (O–H* + Hf(NMe₂)₄ → O–Hf(NMe₂)₃* + HNMe₂), at about 10^4 s⁻¹. Its calculated uptake is within tenfold on the two by all 3 methods. It's over 1 s⁻¹ on both by all 3 methods."}}}